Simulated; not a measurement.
{"title": "A matched pair for the selective deposition of Mo: Mo(CO)₆, with OctPO₃H₂ as the inhibitor, on W(110) and on Si₃N₄", "precursor": "Mo(CO)₆ [hexacarbonylmolybdenum]", "inhibitor": "OctPO₃H₂ [octylphosphonic acid]", "co-reactant": "H₂ [hydrogen]", "series": ["Selective deposition: each precursor, after OctPO₃H₂ [octylphosphonic acid], on two surfaces. The first is bare W(110), and the second is amorphous Si₃N₄ with 4.3 NH₂ and 4.3 NH per nm²", "Selective deposition: Mo(CO)₆ [hexacarbonylmolybdenum], after each inhibitor, on two surfaces. The first is bare W(110), and the second is amorphous Si₃N₄ with 4.3 NH₂ and 4.3 NH per nm²"], "method": "Plane-wave PAW DFT, on periodic slabs. Learned potentials quenched any glass and proposed the poses and paths, and r²SCAN+rVV10 refined the lowest, so it gives the structures, bond lengths and charges. The other functionals' energies are single points on those structures, with hybrids only where the slab has a gap. A lower pose or path may exist, and only a few sorts of first reaction were searched. On a layer those were up to three sorts at what is left of the surface, and one attack on the inhibitor.", "known_errors": "Such calculations failed our test of whether they predict a measured selectivity. A kinetic rule, which we fixed beforehand, turned their energies into a call of growth on one surface, on the other, or with no selectivity. It was right for 22 of 50 published cases (44%), where always saying “no selectivity” is right for 25. Of the 25 selective cases it got 6 and had 3 backwards, and it called 9 of the other 25 selective. Where all the functionals agreed it was right for 19 of 38. On 24 further cases it got 11, as does that same guess. This tests the slabs, the energies and that rule together, and says nothing of any one energy's accuracy. The simpler comparisons of rates that are given here weren't tested themselves, and neither they nor the methods' agreement should be read as a forecast of whether or where a film grows. Each surface is one small, ideal patch, which is taken to stay as it is. A rate is that of the most reactive site that was found, however scarce, so a face with few such sites can seem as reactive as one with many. Steps, grain boundaries, dirt, later reactions, the precursor's decomposition in the gas and the growth of nuclei are left out, so a ratio of first steps' rates isn't a film's selectivity. This method's transition states missed our check against measurements: r²SCAN+rVV10 put 18 of 19, mostly of small molecules on silicon and metals, lower against the gas than experiments do, and was off by 0.38 eV on average (76% of their mean size, or 3.7 decades in a rate at 250 °C), and rev-vdW-DF2 by 0.30 eV (59%). A second check judged r²SCAN+rVV10's mean errors by pass marks that we fixed beforehand. Its measurements are mostly of small molecules, and its desorptions mostly of weakly bound ones, near 200 K. The 55 free-energy barriers to desorption from metals were 22% off, mostly too high, which passes, but is no better than guessing one value for all (rev-vdW-DF2 was 30% off, mostly too low, and misses). Without Au and Ag r²SCAN+rVV10's error is 32%, which would miss. The 31 on bare oxides and graphite were 18% off, which passes (rev-vdW-DF2 was 29% off, and misses). The 20 prefactors of desorption were 1.5 decades off, mostly too high, which only just passes, but is no better than guessing one value for all. The 16 free-energy barriers to a first reaction on metals were 26% off, mostly too low, which misses (rev-vdW-DF2 was 26% off, mostly too low, and misses). The 14 free-energy barriers to a layer's decomposition on metals were 51% off, mostly too high, which misses, and is no better than guessing one value for all (rev-vdW-DF2 was 50% off, and misses). The worst was four times too high, in a perfect layer that left its fragments no free site, and 3 more layers gave no value. The 10 chances that a precursor reacts at a collision were 4.2 decades off, too high in 8, which misses, and is no better than guessing one value for all (rev-vdW-DF2 was 4.0 decades off, too high in 8, and misses). About half of those references are our estimates from the dose that saturates a face, whereas the calculation is for its best site. The 12 chances that H₂ or CH₄ reacts at a collision with a metal were 1.6 decades off, too high in 12, which passes (rev-vdW-DF2 was 1.0 decades off, too high in 10, and passes). The 43 full layers' densities were 27% off, which misses. On metals the outcome was right for 42 of 43 molecules that react on heating, and 18 of 27 that leave whole, which misses. Another 5 of its slowest cases hadn't ended. No rate was checked for a precursor of Mo, Ru or Hf, on a native oxide, or for any precursor on a layer. The Si₃N₄ slab isn't in its lowest form. The values here count from the slab as it was prepared, unless they say otherwise.", "definitions": "Energies are electronic ones, in eV, with no zero-point term. A binding energy, a top and a reaction energy count from the surface and the molecule apart, and are negative where they lie lower. A reaction's top is its highest saddle, or what stands in for one, and its products may lie higher still. Its barrier is that top above the whole molecule's bound state, as it's given. No barrier was searched between that state and the gas or a path's start, so the desorption barrier is taken as the binding's size. A reaction's values are those of the site where its path was followed, and its product may lie lower at another. A table of the fastest reaction's rates takes each method's own fastest at each temperature. But on a layer each reaction's way in from the gas was followed too, and gives the top where it's the harder step. A layer's loss counts from the intact layer, with any co-reactant apart. It's that of one of the better-held molecules, so a weaker one may go sooner, and the last ones later. A method that has no value for it is given r²SCAN+rVV10's in the fates. Those and the uptakes are a freshly dosed layer's, before any co-reactant. A star marks what is bound to the surface, and ·H a molecule or ligand that has taken up a hydrogen.", "rates": {"about": "Rates are by transition-state theory, from each named method's energies on r²SCAN+rVV10's structures, with a value for each temperature. The spread is the range of the methods' logarithms. rev-vdW-DF2 and optB88-vdW are close kin, so their agreement shows little. Gases are ideal, with their translation, rigid rotation, symmetry number and spin. Calculated vibrations are r²SCAN+rVV10's harmonic ones, of the whole molecule and of the surface's light atoms that it engages. A small imaginary one counts as real, and any under 50 cm⁻¹ is raised to that. Estimated vibrations come from a rule of ours, which turns a gas's rigid motions into soft vibrations and is fitted to calculated ones, so their prefactors are only typical ones. On 919 calculated states, most of them outside that fit, it misses the free energy's thermal part by 12% on average (about 13-fold in a rate at 280 °C), and by far more with bulky ligands, so it's shifted to match a like calculated state where there is one. For a bulky precursor that is bonded or reacting on an insulator's layer, that shift instead comes from fits of ours to how tightly its structure is held, made on about 4,000 calculated states. With each face left out in turn, they miss those states' thermal part by 5% on average (about threefold in a rate at 250 °C). They're less sure in the most crowded states, and at a top that is no saddle. On a conductor's layer the same fits are used, and are less sure, since they were made on insulators. They're corrected there by half of their mean miss on the clean face, for that precursor or else for others. Every site is taken to cover 0.2 nm², to match the calculated one, to ignore its neighbours and to trap each molecule that strikes it while it's empty. Desorption follows from that by detailed balance. “At once” marks a constant over kT/h, about 10¹³ s⁻¹, where this theory fails and no spread is given. A reaction's rate is how fast an unreacted site is converted for good, if that were its only reaction. A product can fall back until its by-product leaves, or until a further step uses it up, which is assumed to take a second. Only the time that a site spends unreacted is counted, so a rate can exceed that step's. A layer's group that leaves as a molecule counts as lost only once it's in the gas. An H atom that splits off an arriving molecule on a metal is assumed not to return. The rate includes the wait for a molecule, so it can't exceed the collisions, and methods that all reach that limit may still differ on the barrier. Tunnelling, other conformers and a weakly bound molecule's free gliding are left out, so the spread isn't the whole error. These are single steps on an ideal face, and not rates of growth.", "celsius": [150, 250, 350], "pressures_Pa": {"precursor": 10, "inhibitor": 100, "co-reactant": 100}}, "surfaces": {"W(110)": {"is": "bare W(110)", "work_function_eV": {"r²SCAN+rVV10": 4.99}}, "Si₃N₄": {"is": "amorphous Si₃N₄ with 4.3 NH₂ and 4.3 NH per nm²", "note": "This is one patch of 1.2 nm² of one glass, whose sites differ from each other and from other patches'. Its top has tetrahedra that share an edge, which may be unusually reactive.", "slab's_band_edges_from_the_vacuum_eV": {"r²SCAN+rVV10": {"highest_filled": -4.53, "lowest_empty": -0.76}, "HSE06-D3(BJ)": {"highest_filled": -5.15, "lowest_empty": -0.75}}}}, "precursor_on_the_clean_surfaces": {"W(110)": {"doubts": ["Some of these results are doubtful; see the notes after them."], "whole_molecule": {"held_by": "8 bonds between its C and the face's W, 4 bonds between its Mo and the face's W and 4 bonds between its O and the face's W", "shortest_distances_Å": {"its C to the face's W": 2.01, "its Mo to the face's W": 2.74, "its O to the face's W": 2.05}, "its_most_stretched_bond": "Mo–C, by 27%", "bader_charge_of_the_bound_molecule_e": -3.26, "binding_energy_eV": {"r²SCAN+rVV10": -5.52, "rev-vdW-DF2": -4.76, "optB88-vdW": -4.43, "spread": "1.09 eV (20%)"}, "vibrations": "calculated", "desorption": {"log10_prefactor_per_second_at_250_C": 19.9, "log10_rate_constant_per_second": {"r²SCAN+rVV10": [-46.4, -33.7, -25.1], "rev-vdW-DF2": [-37.3, -26.3, -18.9], "optB88-vdW": [-33.3, -23.1, -16.2], "spread": [13.1, 10.6, 8.9]}}}, "fastest_reaction_by_r²SCAN+rVV10_at_250_C": {"equation": "Mo(CO)₆ → Mo(CO)₅* + CO*", "doubts": ["Some of these results are doubtful; see the notes after them."], "sort": "scission of its Mo–CO bond", "lengths_at_its_top_Å": {"Mo–C, parting": 2.58}, "bader_charge_of_the_gas's_atoms_at_its_end_e": -3.26, "reaction_energy_eV": {"r²SCAN+rVV10": -6.22, "rev-vdW-DF2": -5.41, "optB88-vdW": -5.06, "spread": "1.16 eV (19%)"}, "vibrations": "calculated and estimated", "notes_on_the_results": {"doubts": ["A constrained structure stands in for its transition state, so its rate is rough.", "Its reaction energy is that of a lower form of the product, to which no way was calculated."]}}, "notes_on_the_results": {"doubts": ["The bound molecule has a bond far longer than in the gas (Mo–C, by 27%), so it's only loosely called whole."]}}, "Si₃N₄": {"whole_molecule": {"held_by": "1 hydrogen bond between its O and the face's H", "shortest_distances_Å": {"its O to the face's H": 2.25}, "bader_charge_of_the_bound_molecule_e": -0.04, "binding_energy_eV": {"r²SCAN+rVV10": -0.55, "rev-vdW-DF2": -0.41, "optB88-vdW": -0.62, "HSE06-D3(BJ)": -0.67, "ωB97M-V": -0.6, "spread": "0.26 eV (47%)"}, "vibrations": "calculated", "desorption": {"log10_prefactor_per_second_at_250_C": 16.8, "log10_rate_constant_per_second": {"r²SCAN+rVV10": [11.6, 12.6, "at once"], "rev-vdW-DF2": ["at once", "at once", "at once"], "optB88-vdW": [10.7, 11.9, 12.7], "HSE06-D3(BJ)": [10.1, 11.4, 12.3], "ωB97M-V": [10.9, 12.1, 12.8]}}}, "fastest_reaction_by_r²SCAN+rVV10_at_250_C": {"equation": "Mo(CO)₆ → Mo(CO)₅* + CO", "sort": "loss of its CO to the gas", "lengths_at_its_top_Å": {"Mo–C, parting": 2.66, "Mo–N, forming": 2.89}, "reaction_energy_with_the_by_product_in_the_gas_eV": {"r²SCAN+rVV10": -0.04, "rev-vdW-DF2": 0.04, "optB88-vdW": -0.15, "HSE06-D3(BJ)": -0.2, "ωB97M-V": -0.19, "spread": "0.24 eV"}, "desorption_barrier_of_the_by_product_eV": {"r²SCAN+rVV10": 0.32, "rev-vdW-DF2": 0.29, "optB88-vdW": 0.37, "HSE06-D3(BJ)": 0.35, "ωB97M-V": 0.32, "spread": "0.08 eV (25%)"}, "vibrations": "calculated", "log10_prefactor_per_second_at_250_C": 12.6}, "other_reactions": [{"equation": "Mo(CO)₆ → MoC₆O₆(NH₂)*, with what it took from the face in brackets", "doubts": ["Some of these results are doubtful; see the notes after them."], "r²SCAN+rVV10": {"reaction_energy_eV": -0.6}, "notes_on_the_results": {"doubts": ["Its reaction energy is that of a lower form of the product, to which no way was calculated."]}}]}}, "inhibitor_on_the_clean_surfaces": {"W(110)": {"cell": "1.48 nm², 84 atoms before the gas, 3×3 k-points and 540 eV", "doubts": ["Some of these results are doubtful; see the notes after them."], "whole_molecule": {"held_by": "1 bond between its O and the face's W", "shortest_distances_Å": {"its O to the face's W": 2.09}, "its_most_stretched_bond": "O–H, by 4%", "bader_charge_of_the_bound_molecule_e": -0.16, "binding_energy_eV": {"r²SCAN+rVV10": -2.48, "rev-vdW-DF2": -2.14, "optB88-vdW": -2.31, "spread": "0.34 eV (14%)"}, "vibrations": "calculated", "desorption": {"log10_prefactor_per_second_at_250_C": 20.9, "log10_rate_constant_per_second": {"r²SCAN+rVV10": [-8.7, -3.0, 0.8], "rev-vdW-DF2": [-4.6, 0.3, 3.6], "optB88-vdW": [-6.7, -1.4, 2.2], "spread": [4.1, 3.3, 2.8]}}}, "fastest_reaction_by_r²SCAN+rVV10_at_250_C": {"equation": "OctPO₃H₂ → C₈H₁₈O₃P* + H*, by O–H scission", "doubts": ["Some of these results are doubtful; see the notes after them."], "sort": "scission of its O–H bond", "lengths_at_its_top_Å": {"O–H, parting": 1.14}, "bader_charge_of_the_gas's_atoms_at_its_end_e": -1.3, "reaction_energy_eV": {"r²SCAN+rVV10": -4.16, "rev-vdW-DF2": -3.67, "optB88-vdW": -3.84, "spread": "0.49 eV (12%)"}, "vibrations": "calculated", "log10_prefactor_per_second_at_250_C": 13.3, "notes_on_the_results": {"doubts": ["On its path the molecule comes near its periodic image, so the values include that contact."]}}, "other_reactions": [{"equation": "OctPO₃H₂ → C₈H₁₈O₃P* + H*, by C–H scission", "doubts": ["Some of these results are doubtful; see the notes after them."], "r²SCAN+rVV10": {"reaction_energy_eV": -2.96}, "notes_on_the_results": {"doubts": ["On its path the molecule comes near its periodic image, so the values include that contact.", "Its reaction energy is that of a lower form of the product, to which no way was calculated."]}}], "notes_on_the_results": {"doubts": ["The bound molecule comes within 2.0 Å of its periodic image, so its energy includes that contact."]}}, "Si₃N₄": {"cell": "2.33 nm², 210 atoms before the gas, 1×1 k-points and 540 eV", "whole_molecule": {"held_by": "2 hydrogen bonds between its H and the face's N and 1 hydrogen bond between its O and the face's H", "shortest_distances_Å": {"its H to the face's N": 1.41, "its O to the face's H": 1.77}, "its_most_stretched_bond": "O–H, by 15%", "bader_charge_of_the_bound_molecule_e": -0.19, "binding_energy_eV": {"r²SCAN+rVV10": -1.89, "rev-vdW-DF2": -1.73, "optB88-vdW": -2.02, "HSE06-D3(BJ)": -2.05, "ωB97M-V": -1.81, "spread": "0.32 eV (17%)"}, "vibrations": "calculated", "desorption": {"log10_prefactor_per_second_at_250_C": 22.0, "log10_rate_constant_per_second": {"r²SCAN+rVV10": [-0.4, 3.9, 6.8], "rev-vdW-DF2": [1.5, 5.4, 8.1], "optB88-vdW": [-2.0, 2.6, 5.7], "HSE06-D3(BJ)": [-2.4, 2.3, 5.5], "ωB97M-V": [0.5, 4.6, 7.4], "spread": [3.9, 3.1, 2.6]}}}, "fastest_reaction_by_r²SCAN+rVV10_at_250_C": {"equation": "NH₂* + OctPO₃H₂ → C₈H₁₈O₃P* + NH₃", "sort": "condensation of its O–H with the face's N–H group", "lengths_at_its_top_Å": {"O–H, parting": 1.95, "H–N, forming": 1.02, "Si–O, forming": 2.4}, "reaction_energy_with_the_by_product_in_the_gas_eV": {"r²SCAN+rVV10": -1.31, "rev-vdW-DF2": -1.15, "optB88-vdW": -1.46, "HSE06-D3(BJ)": -1.36, "ωB97M-V": -1.42, "spread": "0.31 eV (24%)"}, "desorption_barrier_of_the_by_product_eV": {"r²SCAN+rVV10": 0.89, "rev-vdW-DF2": 0.77, "optB88-vdW": 0.81, "HSE06-D3(BJ)": 0.88, "ωB97M-V": 0.75, "spread": "0.14 eV (16%)"}, "vibrations": "calculated", "log10_prefactor_per_second_at_250_C": 11.7, "notes_on_the_results": {"doubts": ["Bonds other than its own changed too, and the energies include that."]}}, "other_reactions": [{"equation": "OctPO₃H₂ → C₈H₁₈O₃P* + H*, by O–H scission, opening one of the face's Si–N bonds", "doubts": ["Some of these results are doubtful; see the notes after them."], "r²SCAN+rVV10": {"reaction_energy_eV": -2.08}, "notes_on_the_results": {"doubts": ["At 250 °C its product mostly falls back.", "One of its bonds parts where no saddle was located, so its saddle is that of another stage."]}}]}}, "inhibitor_layers": {"W(110)": {"form": "a layer of PC₈H₁₈O₃ from OctPO₃H₂, held by O–W bonds (OctPO₃H₂ → PC₈H₁₈O₃* + ½ H₂)", "doubts": ["Some of these results are doubtful; see the notes after them."], "molecules_in_the_cell": 8, "molecules_per_nm2": 5.4, "height_Å": 14.0, "bonds_to_the_face": {"O–W": {"for_each_molecule": 2.5, "mean_Å": 2.21}}, "share_of_the_face_hidden_from_above": 1.0, "widest_opening_from_above_Å": 0.2, "widest_opening_with_one_missing_Å": 0.0, "energy_of_adding_the_first_eV": {"r²SCAN+rVV10": -3.37, "rev-vdW-DF2": -2.99, "optB88-vdW": -3.21, "spread": "0.38 eV (11%)"}, "loss_by_heat": {"equation": "C₈H₁₈O₃P* → C₈H₁₈O₂P* + O*", "doubts": ["An acid's layer on a metal may also decompose by C–H scission, which wasn't searched, and so may go far sooner than this.", "Some of these results are doubtful; see the notes after them."], "reaction_energy_eV": {"r²SCAN+rVV10": -0.28, "rev-vdW-DF2": -0.26, "optB88-vdW": -0.18, "spread": "0.10 eV (36%)"}, "vibrations": "estimated", "log10_rate_of_crossing_its_top_per_molecule_per_second": {"r²SCAN+rVV10": [1.9, 4.1, 5.6], "rev-vdW-DF2": [2.5, 4.6, 6.0], "optB88-vdW": [1.3, 3.6, 5.2], "spread": [1.2, 1.0, 0.8]}, "notes_on_the_results": {"doubts": ["By r²SCAN+rVV10 at 250 °C its product mostly falls back, so its rate of crossing is an upper limit on its decomposing by this path.", "Its top has no imaginary vibration among the atoms that were moved, so it's very flat, or needs more of the face to move.", "One of its bonds parts where no saddle was located, so its saddle is that of another stage.", "In C₈H₁₈O₃P* → C₈H₁₈O₂P* + O* nothing was followed to the gas. Its products lie where the path ended, which may be far above their lowest places. So the molecule may decompose nearly as fast as it crosses that top."]}}, "loss_by_H₂": {"equation": "C₈H₁₈O₃P* + H₂ → OctPO₃H₂ + H*", "doubts": ["Some of these results are doubtful; see the notes after them."], "note": "In r²SCAN+rVV10 its top is crossed far faster than this, and the rate is set by the escape of what leaves.", "reaction_energy_with_the_by_product_adsorbed_eV": {"r²SCAN+rVV10": 0.87, "rev-vdW-DF2": 0.93, "optB88-vdW": 0.97, "spread": "0.10 eV (11%)"}, "reaction_energy_with_the_by_product_in_the_gas_eV": {"r²SCAN+rVV10": 2.89, "rev-vdW-DF2": 2.56, "optB88-vdW": 3.16, "spread": "0.60 eV (21%)"}, "vibrations": "calculated", "log10_rate_per_molecule_per_second": {"r²SCAN+rVV10": [-20.5, -13.8, -9.3], "rev-vdW-DF2": [-16.6, -10.6, -6.6], "optB88-vdW": [-23.8, -16.5, -11.5], "spread": [7.2, 5.9, 4.9]}, "notes_on_the_results": {"doubts": ["The layer is crowded, in that its weakest molecule gains 0.8 eV less than a lone one in r²SCAN+rVV10. Any one molecule's loss can relieve that, so a fast loss may only thin the layer."]}}, "notes_on_the_results": {"doubts": ["The program warned of the cell with 8 molecules (density in vacuum).", "The program warned of the cell with 9 molecules (density in vacuum)."]}}, "Si₃N₄": {"form": "a layer of PC₈H₁₈O₃ from OctPO₃H₂, held by O–Si bonds, in place of some of the face's NH₂ (OctPO₃H₂ + NH₂* → PC₈H₁₈O₃* + NH₃)", "molecules_in_the_cell": 5, "molecules_per_nm2": 4.3, "height_Å": 10.4, "bonds_to_the_face": {"O–Si": {"for_each_molecule": 1.0, "mean_Å": 1.64}}, "hydrogen_bonds": {"the face's N–H to its O": {"for_each_molecule": 0.8, "mean_Å": 1.86}}, "share_of_the_face_hidden_from_above": 1.0, "widest_opening_from_above_Å": 0.0, "widest_opening_with_one_missing_Å": 0.2, "face's_protons_left_in_the_cell": {"N–H": 6}, "energy_of_adding_the_first_eV": {"r²SCAN+rVV10": -1.85, "rev-vdW-DF2": -1.72, "optB88-vdW": -2.02, "HSE06-D3(BJ)": -2.02, "ωB97M-V": -1.92, "spread": "0.30 eV (16%)"}, "loss_by_heat": {"equation": "C₈H₁₈O₃P* + H* → C₈H₁₈ + HO₃P*", "doubts": ["Some of these results are doubtful; see the notes after them."], "reaction_energy_with_the_by_product_in_the_gas_eV": {"r²SCAN+rVV10": 3.24, "rev-vdW-DF2": 3.04, "optB88-vdW": 3.38, "HSE06-D3(BJ)": 3.36, "ωB97M-V": 3.31, "spread": "0.34 eV (10%)"}, "vibrations": "calculated", "log10_rate_per_molecule_per_second": {"r²SCAN+rVV10": [-19.3, -13.0, -8.7], "rev-vdW-DF2": [-17.9, -11.9, -7.8], "optB88-vdW": [-18.6, -11.9, -7.8], "HSE06-D3(BJ)": [-21.2, -14.5, -10.0], "ωB97M-V": [-20.7, -14.1, -9.7], "spread": [3.3, 2.6, 2.2]}, "notes_on_the_results": {"doubts": ["The layer is crowded, in that its weakest molecule gains 0.5 eV less than a lone one in r²SCAN+rVV10. Any one molecule's loss can relieve that, so a fast loss may only thin the layer."]}}, "loss_by_H₂": {"equation": "C₈H₁₈O₃P* + H₂ → OctPO₃H₂ + H*", "doubts": ["Some of these results are doubtful; see the notes after them."], "reaction_energy_with_the_by_product_in_the_gas_eV": {"r²SCAN+rVV10": 3.25, "rev-vdW-DF2": 3.04, "optB88-vdW": 3.64, "HSE06-D3(BJ)": 3.2, "ωB97M-V": 3.38, "spread": "0.60 eV (18%)"}, "vibrations": "calculated", "log10_rate_per_molecule_per_second": {"r²SCAN+rVV10": [-28.1, -21.7, -17.5], "rev-vdW-DF2": [-26.1, -20.2, -16.3], "optB88-vdW": [-32.5, -23.9, -18.1], "HSE06-D3(BJ)": [-28.0, -21.8, -17.6], "ωB97M-V": [-29.6, -22.8, -18.5], "spread": [6.4, 3.7, 2.2]}, "notes_on_the_results": {"doubts": ["This is of H₂'s binding. No bound state of the whole molecule was found.", "The layer is crowded, in that its weakest molecule gains 0.5 eV less than a lone one in r²SCAN+rVV10. Any one molecule's loss can relieve that, so a fast loss may only thin the layer."]}}}}, "precursor_on_a_full_layer": {"W(110)": {"note": "These take the layer as given, though r²SCAN+rVV10 doesn't show it to stay at 150 or 250 or 350 °C.", "cell": "1.48 nm², with 324 atoms in the slab and its layer, 2×2 k-points and a cutoff of 540 eV", "whole_molecule": {"held_by": "no bond or hydrogen bond, going by distances", "shortest_distances_Å": {"its C to an inhibitor's H": 2.76}, "height_of_its_Mo_above_the_undisturbed_layer's_highest_heavy_atom_Å": 2.2, "bader_charge_of_the_bound_molecule_e": -0.13, "binding_energy_eV": {"r²SCAN+rVV10": -0.51, "rev-vdW-DF2": -0.47, "optB88-vdW": -0.71, "spread": "0.24 eV (47%)"}, "vibrations": "estimated", "desorption": {"log10_prefactor_per_second_at_250_C": 16.4, "log10_rate_constant_per_second": {"r²SCAN+rVV10": [11.6, 12.6, "at once"], "rev-vdW-DF2": [12.1, 13.0, "at once"], "optB88-vdW": [9.3, 10.7, 11.6], "spread": [2.8, 2.3, null]}}}}, "Si₃N₄": {"doubts": ["Some of these results are doubtful; see the notes after them."], "whole_molecule": {"held_by": "no bond or hydrogen bond, going by distances", "shortest_distances_Å": {"its O to an inhibitor's H": 2.55}, "height_of_its_Mo_above_the_undisturbed_layer's_highest_heavy_atom_Å": 1.3, "bader_charge_of_the_bound_molecule_e": -0.03, "binding_energy_eV": {"r²SCAN+rVV10": -0.49, "rev-vdW-DF2": -0.39, "optB88-vdW": -0.63, "HSE06-D3(BJ)": -0.52, "ωB97M-V": -0.54, "spread": "0.24 eV (49%)"}, "vibrations": "estimated", "desorption": {"log10_prefactor_per_second_at_250_C": 16.4, "log10_rate_constant_per_second": {"r²SCAN+rVV10": [11.9, 12.8, "at once"], "rev-vdW-DF2": ["at once", "at once", "at once"], "optB88-vdW": [10.2, 11.4, 12.2], "HSE06-D3(BJ)": [11.6, 12.5, "at once"], "ωB97M-V": [11.4, 12.3, 13.0]}}}, "notes_on_the_results": {"doubts": ["D3's coefficients for Mo switch near these structures, by a step of about 0.15 eV for each such atom, so HSE06-D3(BJ)'s values are less sure."]}}}, "precursor_on_a_layer_with_one_molecule_missing": {"W(110)": {"note": "These take the layer as given, though r²SCAN+rVV10 doesn't show it to stay at 150 or 250 or 350 °C.", "cell": "1.48 nm², with 294 atoms in the slab and its layer, 2×2 k-points and a cutoff of 540 eV", "doubts": ["Some of these results are doubtful; see the notes after them."], "whole_molecule": {"held_by": "no bond or hydrogen bond, going by distances", "shortest_distances_Å": {"its O to an inhibitor's H": 2.44}, "height_of_its_Mo_above_the_undisturbed_layer's_highest_heavy_atom_Å": 1.6, "bader_charge_of_the_bound_molecule_e": -0.17, "binding_energy_eV": {"r²SCAN+rVV10": -0.54, "rev-vdW-DF2": -0.42, "optB88-vdW": -0.71, "spread": "0.29 eV (54%)"}, "vibrations": "estimated", "desorption": {"log10_prefactor_per_second_at_250_C": 16.4, "log10_rate_constant_per_second": {"r²SCAN+rVV10": [11.3, 12.3, 13.0], "rev-vdW-DF2": [12.8, "at once", "at once"], "optB88-vdW": [9.3, 10.7, 11.6], "spread": [3.5, null, null]}}}, "notes_on_the_results": {"doubts": ["A proton of the surface has already moved in the bound state, from which no path was searched, so a barrier from it is an upper limit, and a rate that waits on it a lower one.", "The search met a form of the layer that lies 0.40 eV below the one that it was given, and its energies count from that.", "Other bonds changed too, or an inhibitor was pushed up, and the energies include that."]}}, "Si₃N₄": {"doubts": ["Some of these results are doubtful; see the notes after them."], "whole_molecule": {"held_by": "no bond or hydrogen bond, going by distances", "shortest_distances_Å": {"its O to an inhibitor's H": 2.51}, "height_of_its_Mo_above_the_undisturbed_layer's_highest_heavy_atom_Å": 1.6, "bader_charge_of_the_bound_molecule_e": -0.03, "binding_energy_eV": {"r²SCAN+rVV10": -0.49, "rev-vdW-DF2": -0.43, "optB88-vdW": -0.66, "HSE06-D3(BJ)": -0.53, "ωB97M-V": -0.54, "spread": "0.23 eV (47%)"}, "vibrations": "estimated", "desorption": {"log10_prefactor_per_second_at_250_C": 16.4, "log10_rate_constant_per_second": {"r²SCAN+rVV10": [11.9, 12.8, "at once"], "rev-vdW-DF2": [12.6, "at once", "at once"], "optB88-vdW": [9.8, 11.1, 11.9], "HSE06-D3(BJ)": [11.4, 12.4, 13.0], "ωB97M-V": [11.3, 12.3, 13.0], "spread": [2.8, null, null]}}}, "fastest_reaction_by_r²SCAN+rVV10_at_250_C": {"equation": "[C₈H₁₈O₃P]* + Mo(CO)₆ → [C₈H₁₈O₃P]Mo(CO)₅* + CO, where the inhibitor's group is in square brackets", "doubts": ["Its by-product was started where a simple model of dispersion holds it well, so it may bind more strongly elsewhere on the surface."], "sort": "an attack at a lone pair of the inhibitor's O", "lengths_at_its_top_Å": {"Mo–C, parting": 2.89, "Mo–O, forming": 3.0}, "reaction_energy_with_the_by_product_in_the_gas_eV": {"r²SCAN+rVV10": 0.64, "rev-vdW-DF2": 0.86, "optB88-vdW": 0.58, "HSE06-D3(BJ)": 0.65, "ωB97M-V": 0.43, "spread": "0.43 eV (67%)"}, "desorption_barrier_of_the_by_product_eV": {"r²SCAN+rVV10": 0.16, "rev-vdW-DF2": 0.13, "optB88-vdW": 0.23, "HSE06-D3(BJ)": 0.15, "ωB97M-V": 0.17, "spread": "0.10 eV (62%)"}, "vibrations": "estimated", "log10_prefactor_per_second_at_250_C": 11.5, "notes_on_the_results": {"doubts": ["The search met a form of the layer that lies 0.25 eV below the one that it was given, and its energies count from that."]}}, "notes_on_the_results": {"doubts": ["The search met a form of the layer that lies 0.25 eV below the one that it was given, and its energies count from that.", "D3's coefficients for Mo switch near these structures, by a step of about 0.13 eV for each such atom, so HSE06-D3(BJ)'s values are less sure."]}}}, "comparison": {"about": "These are calculated steps on ideal slabs, and no forecast of whether or where a film grows, even where the methods agree. A rule that we built on such steps called 22 of 50 published cases of selective deposition rightly (44%), where always saying “no selectivity” gets 25. What follows comes from the same states as the rates above. The precursor's uptake is how often an empty site gains it for at least a second. Where the bound molecule stays that long, every collision is assumed to count, less any that a calculated saddle before that state turns back. Otherwise it's the collisions times the chance of its likeliest reaction that leaves its central atom there. It has a range where a product can fall back or carry that atom off, or where the whole molecule, if it ignored its neighbours, would fill most sites but leaves within a second, as the further step that uses that state up takes a second or no time. Where r²SCAN+rVV10 has a by-product leave within that second, its calculated exit is the further step, and gives no range. By our own criterion the inhibitor stays where a lone molecule takes the layer's form within 100 s at 100 Pa, and then can't return to the gas within a second. A form that loses an H to a metal, or an acidic one to a bare metallic nitride's N or a metal's adsorbed O (whose hop to the metal is assumed), stays instead unless it's over 0.2 eV uphill in free energy, with that H adsorbed or gone as H₂ at 0.1 Pa, and always where we lack the H's energy. The layer is then taken to be complete, unless heat removes one of its molecules, or takes one over the top of a scission on a metal (other than a β hydrogen's), within a second, which may only thin it, and the precursor then has no rate. Nor has it where a form that wouldn't last crosses such a top, or loses one of two fragments other than H, sooner than it returns to the gas. Otherwise, where no form stays the surface is taken to be clean, though a few molecules may still break there, and where only another form does, whose layer wasn't calculated, the precursor has no rate. A layer is full by our own cut-off on what a further molecule gains, and a missing molecule's site is as it was before the inhibitor came. Further bonds, cross-links and reactions of a molecule's leftover ligands are left out, and only a few sorts of loss were searched. A form that has given off a by-product is assumed not to return, though on a hydroxylated oxide it might, by taking a neighbouring OH's proton.", "the_inhibitor's_fate": {"W(110)": {"note": "These leave out a possible way of decomposing, which wasn't searched.", "r²SCAN+rVV10": ["thins or decomposes", "thins or decomposes", "thins or decomposes"], "rev-vdW-DF2": ["thins or decomposes", "thins or decomposes", "thins or decomposes"], "optB88-vdW": ["thins or decomposes", "thins or decomposes", "thins or decomposes"]}, "Si₃N₄": {"r²SCAN+rVV10": ["stays", "stays", "stays"], "rev-vdW-DF2": ["stays", "stays", "stays"], "optB88-vdW": ["stays", "stays", "stays"], "HSE06-D3(BJ)": ["stays", "stays", "stays"], "ωB97M-V": ["stays", "stays", "stays"]}}, "log10_of_the_precursor's_uptake_on_W(110)_over_that_on_Si₃N₄": {"without the inhibitor": {"r²SCAN+rVV10": [11.8, 10.3, 9.3], "rev-vdW-DF2": [13.2, 11.5, 10.3], "optB88-vdW": [10.4, 9.2, 8.4], "spread": [2.8, 2.3, 1.9]}}, "at_250_C": {"the inhibitor": "By r²SCAN+rVV10, on W(110) the inhibitor thins or decomposes, and on Si₃N₄ it stays. On W(110) heat breaks up a better-held molecule of the layer in very roughly 10^-4 s (C₈H₁₈O₃P* → C₈H₁₈O₂P* + O*, -0.3 eV), though its fragments may rejoin. What that leaves can differ from the calculated gap.", "without the inhibitor": "By r²SCAN+rVV10, on W(110) the precursor binds by 5.5 eV and stays, and is assumed to be taken up at every collision, which is an upper limit, as any barrier on its way in is left out. On W(110) its bound state already has a bond far longer than in the gas, and so is partly reacted. On Si₃N₄ the precursor is taken up by reacting (Mo(CO)₆ → Mo(CO)₅* + CO), at about 10^-6 s⁻¹. Its calculated uptake is at least tenfold faster on W(110) by all 3 methods."}}, "run_times": {"about": "Measured hours of all the calculations that this pair draws on, most of which other records share. A card is a GPU.", "programs": ["dft", "dft", "PET-MAD-S 1.6.0", "dft-python", "simple-dftd3 1.7"], "r²SCAN+rVV10": {"core_hours": 3623.97}, "rev-vdW-DF2": {"core_hours": 407.34}, "optB88-vdW": {"core_hours": 324.2}, "HSE06-D3(BJ)": {"core_hours": 147.84, "card_hours": 0.05}, "ωB97M-V": {"core_hours": 412.54, "card_hours": 0.09}, "searches, and other runs": {"core_hours": 1724.44, "card_hours": 0.31}}}